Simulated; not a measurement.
{"formula": "MgB2C2", "space_group": "Cmce", "property": "point defect", "of": {"defect": "C vacancy", "site": ["C", "8f", 0, 0.0795, 0.7696]}, "method": {"name": "DD-RSH-CAM supercell at one k-point, with the atoms held where r²SCAN left them after a search in PBEsol, and corrected for its size", "program": "VASP 6.6.1, with our DFT code for the band gap and the permittivities, our DFT code for the step to the valence-band top, and pydefect 0.10.1 for the correction", "known_error": "Seven anion vacancies' levels were 0.2 eV from measured ones on average. Any check of this hybrid's levels against measurement, here or in the notes, used r²SCAN's step from the supercell's highest filled level to the valence-band top. None was repeated with the hybrid's own step, which is used here. That step is calculated in our DFT code, and is taken to be the same in VASP."}, "notes": ["The remaining notes are on the crystal's structure and ground state.", "The gap in r²SCAN is typically 20 to 30% too narrow, by our tests."], "caution": "Some of these results are doubtful; see the notes after them.", "structure": {"cell": {"a": 10.881, "b": 9.429, "c": 7.413}, "sites": [["Mg", "8d", 0.1523, 0, 0], ["Mg", "8f", 0, 0.221, 0.4893], ["B", "8e", 0.25, 0.0941, 0.25], ["B", "8f", 0, 0.0883, 0.2242], ["B", "16g", 0.1278, 0.1592, 0.7448], ["C", "8e", 0.25, 0.4267, 0.25], ["C", "8f", 0, 0.0795, 0.7696], ["C", "16g", 0.1245, 0.1746, 0.2238]], "relaxed_in": "r²SCAN", "starting_structure": "a calculated one from the Materials Project"}, "values": {"host_band_gap_eV": 1.98, "stable_charges": [2, 1, 0], "further_charges_may_be_stable": true, "transition_levels": [{"charges": "+2/+1", "above_valence_band_eV": 0.89, "below_conduction_band_eV": 1.09}, {"charges": "+1/0", "above_valence_band_eV": 1.2, "below_conduction_band_eV": 0.78}]}, "ground_state": {"method": "r²SCAN", "program": "our DFT code", "energy_above_hull_meV_per_atom": 0, "magnetic_order": "none"}, "notes_on_the_results": {"notes": ["Charges from +4 to 0 were calculated, in a supercell of 120 atoms whose images lie 10.3 Å apart. There, at one mean-value k-point, away from Γ, VASP relaxed 13 defect structures with PBEsol, and then, with r²SCAN, the best at each charge that the defect held. A relaxation stops, often at its first step in the second functional, once it is predicted to gain under 4 meV more in the first or 8 meV in the second, and that gain is counted. One that runs out of steps may have up to 50 meV left. The size correction (after Kumagai and Oba) uses a static permittivity of 9.4 to 14.5 by axis. Of three sites it is on the one that is lowest at a charge of +4, by 0.02 and 0.21 eV in PBEsol. Its other charges were started only there, and on another site its levels may differ.", "VASP then ran DD-RSH-CAM on four of the defect's structures and on the perfect cell, with the atoms held. Those are the states that were stable in r²SCAN or might become so, and the hybrid hasn't tested any other charge. The valence-band top is the perfect cell's highest level, moved by DD-RSH-CAM's own step from its k-point to the true top, and the gap of 2.0 eV is DD-RSH-CAM's by our DFT code. The step from the perfect cell's highest filled level to the valence-band top is 0.10 eV, by two DD-RSH-CAM runs in our DFT code on r²SCAN's structures: the perfect supercell at its one k-point, and the crystal's own cell on a k-mesh. Having only one k-point shifts that level, usually downwards through the exact exchange, and counting the step from it cancels that error. DD-RSH-CAM's share of exact exchange falls from 100% at short range to 12% at long range, which is the inverse of the crystal's electronic permittivity, and is half way between at 0.4 Å.", "As the Fermi level rises through the gap, the defect's charge goes from +2 to +1, then 0. (+2/+1) lies 0.89 eV above the valence-band top and 1.09 eV below the conduction-band bottom. (+1/0) lies 1.20 eV above the valence-band top and 0.78 eV below the conduction-band bottom. No negative state was found to be stable in the gap.", "Counting from the valence-band top, the study from r²SCAN's energies, in HSE06's gap of 1.9 eV, has (+2/+1) at 0.92 eV; (+1/0) at 1.29 eV. That puts (+2/+1) 0.97 eV and (+1/0) 0.60 eV below HSE06's conduction-band bottom.", "At a charge of +2, its 3 nearest B (at first 1.59 Å away) move about 0.2 Å outwards. At a charge of +1, with one unpaired electron and 38% of the atoms' spin on three B and one Mg, its 3 nearest B (at first 1.59 Å away) move about 0.15 Å outwards. At a charge of 0, its 3 nearest B (at first 1.59 Å away) move about 0.05 Å outwards.", "No run was made at a negative charge, since the search stops where PBEsol shows no level of the defect's own for more electrons, so such a state isn't ruled out."]}, "run_times": {"this_property": ["Our DFT code, r²SCAN DFPT permittivity and Born charges with their ground state (40 atoms, 72 k-points, further k-points of its own for the field's response): 77 s on 16 vCPUs (AMD EPYC).", "Our DFT code, RPA@r²SCAN dielectric matrix at one q-point with its ground state (40 atoms, 2 k-points, 1,586 empty bands, 150 eV screening cutoff): 65 s on 16 vCPUs (AMD EPYC).", "Our DFT code, DD-RSH-CAM single point (40 atoms, 48 k-points): 2.9 min on 16 vCPUs (AMD EPYC).", "Our DFT code, DD-RSH-CAM's screened stand-in single point with band energies (40 atoms, 48 k-points, bands at 3 k-points): 2.8 min on 16 vCPUs (AMD EPYC).", "Our DFT code, r²SCAN single point (40 atoms, 32 k-points): 12 s on 4 vCPUs (AMD EPYC).", "Our DFT code, HSE06 single point with band energies (40 atoms, 48 k-points, bands at 3 k-points): 4.1 min on 16 vCPUs (AMD EPYC).", "Our DFT code, r²SCAN single point with band energies (40 atoms, 48 k-points, bands at 4 k-points): 7 s on 16 vCPUs (AMD EPYC).", "Our DFT code, r²SCAN DFPT Γ-point phonons, permittivity and Born charges with their ground state (40 atoms, 72 k-points, further k-points of its own for the field's response): 3.1 min on 16 vCPUs (AMD EPYC).", "pydefect, finite-size charge corrections, 16 runs: 2 to 3 s each on 4 vCPUs, summing to 37 s.", "Our DFT code, DD-RSH-CAM single point of the perfect supercell for the step to the valence-band top (120 atoms, 1 k-point): 48 s on 16 vCPUs (Intel Xeon).", "Our DFT code, DD-RSH-CAM single point with band edges for the step to the valence-band top (40 atoms, 64 k-points): 2.3 min on 16 vCPUs (Intel Xeon).", "Its runs, timed or not, include those on the perfect crystal, and the semilocal search for the defect's structures."]}}